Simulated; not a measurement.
{"formula": "ScTiAl2", "space_group": "P4/mmm", "property": "optical response and colour of a metal", "method": {"name": "r²SCAN", "program": "dft", "known_error": "In our tests on 21 metals, its reflectance near 633 nm missed the measured one by 4 percentage points in the median, but by 19 to 28 in copper, TiN and AuAl₂, and in an earlier test by 38 in VN."}, "notes": ["The spectrum is that of independent particles, without local fields or spin–orbit coupling. The free electrons' damping isn't calculated, but taken as 0.1 eV. The transitions between bands are smeared by 0.1 eV, and their lifetimes, which would smooth peaks and dips, are left out.", "A reflectance is a flat surface's at normal incidence, and the colour is that of its mirror reflection in daylight. They and ε are means over polarisations. The film is free-standing and has that mean ε, and the sunlight is AM1.5G. The sphere is far smaller than the wavelength, and a value for a range is a mean over photon energy.", "These are the figures of the magnetic order that is given, and can change much with that order. The plasma energy and colour can be far off if the moments are false.", "The lowest plasmon is taken as the first energy at which ε₁ rises through zero with an ε₂ under 2, or under 5 if that zero is sharp. The strongest peak of energy loss can lie far higher. Over 8 eV ε₁ often grazes zero, so the plasmon can be many eV wide, and another zero could have counted. Its energy hasn't been tested against measurement.", "The remaining notes are on the crystal's structure and ground state.", "r²SCAN can give a metal moments that are too large, or that the real one lacks, and can choose the wrong order."], "structure": {"cell": {"a": 4.097, "c": 4.254}, "sites": [["Sc", "1a", 0, 0, 0], ["Ti", "1c", 0.5, 0.5, 0], ["Al", "2e", 0, 0.5, 0.5]], "relaxed_in": "r²SCAN", "starting_structure": "a calculated one from the Alexandria database"}, "values": {"unscreened_plasma_energy_of_free_electrons_eV": 3.75, "least_unscreened_plasma_energy_over_polarisations_eV": 2.49, "polarisation_of_plasmon_and_onset": "across c", "lowest_plasmon_eV": 15.35, "interband_onset_eV": null, "reflectance_percent": {"450 nm": 49, "550 nm": 51, "633 nm": 50, "650 nm": 50}, "permittivity_at_633_nm": {"ε1": 2.0, "ε2": 17}, "interband_ε2": {"0.5 eV": 38, "0.75 eV": 33, "1 eV": 34, "1.25 eV": 27, "1.5 eV": 22, "2 eV": 17, "3 eV": 13, "5 eV": 8.8}, "colour_CIELAB": {"L*": 76, "a*": -1, "b*": 1, "C*": 2}, "sunlight_absorbed_by_an_opaque_piece_percent": 44, "daylight_through_a_10_nm_film_percent": 25, "width_of_hyperbolic_range_eV": 0.0, "absorption_of_a_small_sphere_in_water_um2_per_um3": {"400 to 700 nm": 16, "700 to 1350 nm": 5.8}, "mean_interband_ε2_from_800_to_2500_nm": 31}, "ground_state": {"method": "r²SCAN", "program": "dft", "energy_above_hull_meV_per_atom": 24, "magnetic_order": "antiferromagnetic"}, "notes_on_the_results": {"notes": ["The free electrons' plasma energy is 3.75 eV (4.2 across c and 2.5 along c). The plasmon is given for light polarised across c, where the crystal conducts best. That polarisation's ε₁ first rises through zero at 1.84 eV, but with an ε₂ of 17 that is too damped to count as a plasmon. The lowest zero that is sharp, or has little loss, is the plasmon at 15.35 eV.", "Up to 8 eV, the mean ε₂ of the transitions between bands has a local peak of 11 at 5.7 eV. For light polarised across c, the ε₂ of the transitions between bands is already over 1 at 0.3 eV, the lowest energy that is looked at, so no onset is given. A clear window, in which it stays under 1 just above the plasmon, is looked for only where the plasmon lies under 5 eV.", "The absorption of a small sphere of it in water has no strong, clear peak between 0.5 and 5 eV, but rises to 51 μm² per μm³ by 5 eV. The sphere's plasmon needs ε₁ near −3.5 and a small ε₂.", "From 0.31 eV to 1.22 eV, ε₁ is negative for one polarisation and positive for another, and that is the widest of several such stretches. But to count as hyperbolic it has to be larger in size than ε₂ in both, and no such range is 0.05 eV wide. Within that stretch it comes nearest at 0.60 eV, where ε is −31 + 40i across c and 19 + 47i along c."]}, "run_times": {"this_property": ["r²SCAN single point with independent-particle optics (8 atoms, 576 k-points, 93 bands, k·p interpolation between the k-points, spin-polarised): 2.0 min on 4 vCPUs (Intel Xeon)."]}}